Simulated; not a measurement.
{"formula": "Ca11Al14O32", "space_group": "C2", "property": "orbital make-up of the electronic states", "method": {"name": "r²SCAN, with Löwdin's projections of the states", "program": "our DFT code", "known_error": "In our tests on 61 crystals, our DFT code and VASP agreed within 0.05 eV on a centre and 1 point on a share nine times in ten, but another choice of orbitals often changes a share by 10 to 60% of itself, and typically moves a centre by 0.1 eV, or by 0.3 for an early metal's d and 0.7 for a metal's p."}, "notes": ["Our DFT code projects the states on free atoms' orbitals, made orthogonal by Löwdin's method, and our own script averages over energy, so counts and shares are approximate.", "A shell's centre is the mean energy of the middle 80% of its filled states, over all its element's atoms, and its marks are the means around their 10% and 90% points. Its count includes its share of the bonds, so a formally empty shell has one too.", "What a shell has below the lowest energy that is counted, as in the 2s bands of N, O and F, is left out, so its count can be short.", "Energies are from the valence-band top, and states are counted down to −12 eV. A shell may have gaps between its marks, so its centre is a mean and needn't be a level. Weight in a distant band can pull a mark far out, and the centre too.", "The shares of the highest filled and the lowest empty state are means over any states that are degenerate with them. Those within 0.3 eV can differ, since a flatter band nearby can outweigh that state.", "The empty d shell of Ca is projected on for the shares, and not for the counts.", "The d shell of Ca is wide enough to take in part of the neighbours' states, so its weight in the filled states can be too high.", "The remaining notes are on the crystal's structure and ground state.", "The gap in r²SCAN is typically 20 to 30% too narrow, by our tests."], "caution": "Some of these results are doubtful; see the notes after them.", "structure": {"cell": {"a": 16.972, "b": 11.986, "c": 11.945, "beta": 134.74}, "sites": [["Ca", "2a", 0, 0, 0], ["Ca", "2a", 0, 0.4742, 0], ["Ca", "2b", 0, 0.7275, 0.5], ["Ca", "4c", 0.1124, 0.8637, 0.8609], ["Ca", "4c", 0.1338, 0.3558, 0.3882], ["Ca", "4c", 0.2477, 0.1111, 0.6321], ["Ca", "4c", 0.2499, 0.6098, 0.8871], ["Al", "2a", 0, 0.7359, 0], ["Al", "2b", 0, 0.9886, 0.5], ["Al", "4c", 0.017, 0.5936, 0.2498], ["Al", "4c", 0.0176, 0.1269, 0.2868], ["Al", "4c", 0.1255, 0.3592, 0.8735], ["Al", "4c", 0.2263, 0.8772, 0.2124], ["Al", "4c", 0.2325, 0.8434, 0.7496], ["Al", "4c", 0.2492, 0.6098, 0.6251], ["O", "4c", 0.0325, 0.2602, 0.7382], ["O", "4c", 0.0434, 0.4652, 0.8492], ["O", "4c", 0.0556, 0.6449, 0.1548], ["O", "4c", 0.0622, 0.0582, 0.4525], ["O", "4c", 0.0644, 0.6787, 0.748], ["O", "4c", 0.0683, 0.0458, 0.8844], ["O", "4c", 0.0948, 0.8274, 0.034], ["O", "4c", 0.1008, 0.8968, 0.6555], ["O", "4c", 0.1475, 0.5534, 0.436], ["O", "4c", 0.1497, 0.1633, 0.3613], ["O", "4c", 0.1805, 0.4235, 0.2456], ["O", "4c", 0.1918, 0.0145, 0.2232], ["O", "4c", 0.1926, 0.7106, 0.6571], ["O", "4c", 0.2148, 0.4128, 0.8607], ["O", "4c", 0.2174, 0.3052, 0.0659], ["O", "4c", 0.2189, 0.2957, 0.6302]], "relaxed_in": "r²SCAN", "starting_structure": "a calculated one from the Materials Project"}, "values": {"filled_shells": {"Al 3p": {"electrons_per_atom": 0.7, "centre_eV": -2.98, "lower_mark_eV": -4.4, "upper_mark_eV": -1.3}, "O 2p": {"electrons_per_atom": 5.3, "centre_eV": -1.99, "lower_mark_eV": -4.3, "upper_mark_eV": -0.6}}, "shares_within_0.3_eV_of_the_valence_band_top_percent": {"O 2p": 93, "Ca 3d": 4, "Al 3p": 2, "the rest": 2}, "shares_within_0.3_eV_of_the_conduction_band_bottom_percent": {"Ca 3d": 12, "O 2p": 4, "Al 3p": 4, "the rest": 80}, "shares_of_the_highest_filled_state_percent": {"O 2p": 92, "Ca 3d": 4, "Al 3p": 3, "the rest": 2}, "shares_of_the_lowest_empty_state_percent": {"Ca 3d": 11, "Al 3p": 2, "O 2p": 2, "the rest": 85}}, "ground_state": {"method": "r²SCAN", "program": "our DFT code", "energy_above_hull_meV_per_atom": 14, "magnetic_order": "none"}, "notes_on_the_results": {"notes": ["The rest of the states lies in shells that aren't named, such as most elements' outer s, or in no orbital, as between the atoms. At the conduction-band bottom it is so large that the named shells are a poor description. Most metals' empty p shells aren't projected on, so their neighbours' counts and shares take in part of that weight."]}, "run_times": {"this_property": ["Our DFT code, r²SCAN single point with density of states, 2 runs (57 atoms, 3×3×3 k-mesh, 7×7×7 k-mesh for the density of states): 7.3 to 8.4 min each on 16 vCPUs (AMD EPYC).", "Of these, the runs added for the analysis of the shells (methods run: r²SCAN) used 2.2 vCPU-hours.", "Of these, the runs added for the analysis of the band edges (methods run: r²SCAN) used 2.0 vCPU-hours.", "A calculation may also rest on runs that weren't added for it."]}}